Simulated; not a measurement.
{"formula": "MgGeP2", "space_group": "I-42d", "property": "point defect", "of": {"defect": "Ge on P's site"}, "method": {"name": "HSE06 supercell at one k-point, with the atoms held where r²SCAN left them after a search in PBEsol, and corrected for its size", "program": "VASP 6.6.1, with our DFT code for the band gap and the permittivities, and pydefect 0.10.1 for the correction", "known_error": "This sort of defect wasn't checked systematically, but donors' levels deeper than 0.1 eV were 0.3 eV from measured ones on average, and anion vacancies' 0.5 eV."}, "notes": ["Charges from +3 to −1 were calculated, in a supercell of 48 atoms whose images lie 10.5 Å apart. There, at one mean-value k-point, away from Γ, VASP relaxed 17 defect structures with PBEsol, and then, with r²SCAN, the best at each charge that the defect held. A relaxation stops, often at its first step in the second functional, once it is predicted to gain under 4 meV more in the first or 8 meV in the second, and that gain is counted. One that runs out of steps may have up to 50 meV left. The size correction (after Kumagai and Oba) uses a static permittivity of 10.4 to 11.0 by axis.", "Only the nearest neighbours are listed, so longer bonds may be left out.", "The remaining notes are on the crystal's structure and ground state.", "The gap in r²SCAN is typically 20 to 30% too narrow, by our tests."], "values": {"host_band_gap_eV": 2.11, "stable_charges": [1, 0, -1], "transition_levels": [{"charges": "+1/0", "above_valence_band_eV": 0.41, "below_conduction_band_eV": 1.7}, {"charges": "0/-1", "above_valence_band_eV": 1.05, "below_conduction_band_eV": 1.06}]}, "structure": {"cell": {"a": 5.765, "c": 10.616}, "sites": [["Mg", "4a", 0, 0, 0], ["Ge", "4b", 0, 0, 0.5], ["P", "8d", 0.2804, 0.25, 0.125]], "relaxed_in": "r²SCAN", "starting_structure": "a calculated one from the Materials Project"}, "ground_state": {"method": "r²SCAN", "program": "our DFT code", "energy_above_hull_meV_per_atom": 4, "magnetic_order": "none"}, "notes_on_the_results": {"notes": ["VASP then ran HSE06 on five of the defect's structures and on the perfect cell, with the atoms held. Those are the states that were stable in r²SCAN or might become so, and the hybrid hasn't tested any other charge. The valence-band top is the perfect cell's highest level, moved by r²SCAN's step from its k-point to the true top, and the gap of 2.1 eV is HSE06's by our DFT code.", "As the Fermi level rises through the gap, the defect's charge goes from +1 to 0, then −1. (+1/0) lies 0.41 eV above the valence-band top and 1.70 eV below the conduction-band bottom. (0/−1) lies 1.05 eV above the valence-band top and 1.06 eV below the conduction-band bottom.", "Counting from the valence-band top, the study from r²SCAN's energies, in the same gap, has (+1/0) at 0.29 eV; (0/−1) at 1.04 eV.", "At a charge of −1, it has 2 Ge at 2.39 Å and 2 Mg at 2.56 Å, where P had 2 Ge at 2.33 Å and 2 Mg at 2.54 Å. At a charge of 0, with one unpaired electron and 61% of the atoms' spin on one Ge, it has 2 Ge at 2.42 Å and 2 Mg at 2.63 to 2.71 Å, where P had 2 Ge at 2.33 Å and 2 Mg at 2.54 Å. At a charge of +1, it has 2 Ge at 2.40 to 2.48 Å, 1 P at 2.62 Å and 1 Mg at 2.65 Å, where P had 2 Ge at 2.33 Å and 2 Mg at 2.54 Å (of which 1 Mg is now 3.52 Å away), and lies 0.8 Å off the site."]}, "run_times": {"this_property": ["Our DFT code, r²SCAN single point (8 atoms, 75 k-points): 6 s on 4 vCPUs (AMD EPYC).", "Our DFT code, HSE06 single point with band energies (8 atoms, 75 k-points, bands at 2 k-points): 31 s on 16 vCPUs (AMD EPYC).", "Our DFT code, r²SCAN single point with band energies (8 atoms, 5×5×5 k-mesh, bands at 4 k-points): 6 s on 4 vCPUs (AMD EPYC).", "Our DFT code, r²SCAN DFPT Γ-point phonons, permittivity and Born charges with their ground state (8 atoms, 5×5×5 k-mesh, further k-points of its own for the field's response): 55 s on 4 vCPUs (AMD EPYC 9R45).", "pydefect, finite-size charge corrections, 28 runs: 2 to 3 s each on 4 vCPUs, summing to 58 s.", "Its runs, timed or not, include those on the perfect crystal, and the semilocal search for the defect's structures."]}}